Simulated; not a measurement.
{"formula": "Cu2Se", "space_group": "P4_32_12", "property": "relaxed structure and formation energy", "method": {"name": "r²SCAN", "program": "dft", "known_error": "On compounds other than oxides and halides in our tests, it missed measured formation enthalpies by 0.06 eV per atom and volumes by 1.6% on average. Its competing phases and elements may have used any of our builds. Put on one zero, their energies agreed within 0.13 meV per atom in nine of ten, but about one magnetic run in fifty ended in another state."}, "notes": ["A learned potential took the relaxation's first steps, and DFT finished it. No distortion of lower symmetry was looked for, except any that an order of spins or orbitals brings, so the crystal may be unstable against one.", "The hull is built from a list of measured and predicted phases of these elements, in the same method. Most of those were relaxed by a learned potential and then loosely by DFT, which in a few left the potential's cell as it was.", "In our tests the cohesive energies of 22 transition metals missed by 0.4 eV per atom on average, and a compound carries its elements' errors in proportion.", "The formation energy is relative to fcc Cu and trigonal Se.", "The relaxed crystal is itself among the listed phases, one from the Materials Project.", "r²SCAN puts Cu's and Ag's filled d levels too high, so such a compound's gap is typically 0.6 to 1.1 eV too narrow, and can close."], "caution": "Some of these results are doubtful; see the notes after them.", "structure": {"cell": {"a": 4.267, "c": 10.773}, "sites": [["Cu", "8b", 0.0724, 0.3937, 0.0818], ["Se", "4a", 0.9044, 0.9044, 0]], "relaxed_in": "r²SCAN", "before_relaxation": {"source": "a calculated one from the Open Quantum Materials Database", "space_group": "P4_32_12", "cell": {"a": 4.267, "c": 10.899}, "sites": [["Cu", "8b", 0.0768, 0.3968, 0.0816], ["Se", "4a", 0.9048, 0.9048, 0]]}}, "values": {"formation_energy_eV_per_atom": -0.096, "energy_above_hull_meV_per_atom": 64, "cohesive_energy_eV_per_atom": 3.53, "band_gap_eV": 0.58, "gap_is_direct": false, "least_direct_gap_eV": 0.94, "density_g_per_cm3": 6.98, "volume_Å3_per_atom": 16.34, "magnetic_order": "none", "dimensions_of_bonding": 3, "is_polar": false, "nearest_neighbours_Å": {"Cu–Se": 2.38}, "neighbours": {"Cu": "3 Se (1 at 2.38 and 2 at 2.46 Å) and 5 Cu (1 at 2.62, 2 at 2.63 and 2 at 2.80 Å)", "Se": "6 Cu (2 at 2.38 and 4 at 2.46 Å)"}, "lowest_mixture_of_other_formulas": [{"formula": "Cu3Se2", "space_group": "P-42_1m", "share_of_atoms": 0.833, "formation_energy_eV_per_atom": -0.191, "structure_is_from": "the Materials Project"}, {"formula": "Cu", "share_of_atoms": 0.167}], "energy_above_that_mixture_meV_per_atom": 64}, "measured": ["Measured on Cu2Se (phase not stated): band gap 1.2 eV (possibly direct).", "Measured on Cu2Se (α, Fm-3m): band gap 1.25 eV.", "Measured on Cu2Se (cubic, Fm-3m): band gap 1.4 eV (indirect).", "Measured on Cu2Se (phase not stated): band gap 1.2 eV.", "Measured on Cu2Se (fluorite, Fm-3m): band gap 1.2 eV (300 K, direct, uncertain).", "Measured on Cu2Se (phase not stated): cohesive energy 3.34 eV per atom (heats of formation).", "Measured on Cu2Se (phase not stated): density 6.75 g/cm³ (303 K).", "Measured on Cu2Se (monoclinic): density 6.84 g/cm³.", "Measured on Cu2Se (phase not stated): density 6.8 g/cm³.", "Measured on Cu2Se (P21/c): formation enthalpy -65.7 kJ/mol (powder, 298.15 K, EMF).", "Measured on Cu2Se (phase not stated): formation enthalpy -59.4 kJ/mol (298 K).", "Measured on Cu2Se (α): formation enthalpy -59.3 kJ/mol (298.15 K, direct synthesis calorimetry).", "Measured on Cu2Se (F-43m): volume 16.60 Å³/atom (diffraction)."], "notes_on_the_results": {"notes": ["With a gap as narrow as this crystal's, r²SCAN can put the wrong valley lowest, as it does in Ge.", "Through its 3 Se, Cu shares corners with 15 Cu (Cu–Se–Cu 66 to 162°).", "Only estimates put some other structures of this formula higher, so one may still be lower. They rest partly on stored DFT results in the DFT code's r²SCAN+rVV10, shifted by a fit to the scale of the DFT code's r²SCAN, and partly on structures that a learned potential relaxed, and DFT didn't. The nearest are in space groups Pnma, Fm-3m and F-43m, and are estimated to lie about 25, 65 and 95 meV per atom higher.", "No moments survive from a start with parallel spins.", "The band gap is indirect, from a point near k = (0.15, 0.15, 0) to Γ. The least direct gap lies at Γ. Here k is in the reciprocal axes of the conventional cell."]}, "run_times": {"relaxation_and_ground_state": ["The learned potential PET-MAD, first guess at the structure, which DFT may not use (12 atoms): 10 s on 4 vCPUs (AMD EPYC).", "r²SCAN single point, 3 runs (12 atoms): from 18 s (64 k-points, spin-polarised) to 45 s (256 k-points) on 4 vCPUs (Intel Xeon), summing to 95 s.", "r²SCAN relaxation (12 atoms, 100 k-points, 5 steps): 19 s on 4 vCPUs (Intel Xeon).", "r²SCAN single point with band energies, 2 runs (12 atoms, 100 k-points): 16 s (bands at 10 k-points) and 47 s (bands at 86 k-points) on 4 vCPUs (Intel Xeon).", "Together these used 12 vCPU-minutes."]}}